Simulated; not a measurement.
{"formula": "UTcC2", "space_group": "Pnma", "property": "plasma frequency and Fermi velocity", "method": {"name": "r²SCAN", "program": "The DFT code and BoltzTraP2 26.3.1", "known_error": "In our tests on 28 metals, its plasma frequencies missed the measured ones by 13% in the median and were mostly too high, most of all in the magnets Fe and FeSn, at 1.7 and 2.6 times the measured."}, "notes": ["BoltzTraP2 interpolated the bands from 462 irreducible k-points. The sums over the Fermi surface are at 300 K, without spin–orbit coupling. The plasma frequency is Drude's, unscreened. All electrons are taken to have one mean free path λ, which isn't calculated. Correlations that make electrons heavier are left out.", "In reality an actinide's 5f bands are much changed by spin–orbit coupling and by correlation, which are left out, so these figures are only a rough guide wherever those bands reach the Fermi level.", "These are the figures of the magnetic order that is given, and can change much with that order.", "The remaining notes are on the crystal's structure and ground state.", "A partly filled 5f shell has several states in r²SCAN, and a calculation can end in one that is up to 0.1 eV per atom above the lowest, with another gap and another ranking of the magnetic orders. In our tests, r²SCAN's volumes for metals with moments on uranium ran from 4% too small to 7% too large. In our tests against measurement, r²SCAN bound uranium's carbides too weakly, by 0.05 to 0.3 eV per atom, and most where they have least carbon.", "DFT can miss strong correlation in the 5f bands of uranium, so the real states at the Fermi level may be quite different.", "r²SCAN can give a metal moments that are too large, or that the real one lacks, and can choose the wrong order."], "caution": "The crystal's structure or ground state is in some doubt; see the notes after the results.", "values": {"plasma_frequency_eV": 1.81, "rms_fermi_velocity_1e5_m_per_s": 1.81, "resistivity_times_mean_free_path_1e-16_ohm_m2": 30.9, "lowest_plasma_frequency_eV": 1.76, "highest_plasma_frequency_eV": 1.83, "resistivity_times_mean_free_path_along_best_axis_1e-16_ohm_m2": 30.1, "resistivity_times_mean_free_path_along_worst_axis_1e-16_ohm_m2": 31.6, "spin_polarisation_of_current_percent": 11}, "structure": {"cell": {"a": 5.631, "b": 3.192, "c": 10.964}, "sites": [["U", "4c", 0.081, 0.25, 0.1421], ["Tc", "4c", 0.4227, 0.25, 0.8981], ["C", "4c", 0.1624, 0.25, 0.7572], ["C", "4c", 0.2405, 0.25, 0.4926]], "relaxed_in": "r²SCAN", "starting_structure": "a calculated one from the Materials Project"}, "ground_state": {"method": "r²SCAN", "program": "dft", "energy_above_hull_meV_per_atom": 0, "magnetic_order": "ferromagnetic"}, "notes_on_the_results": {"notes": ["The plasma frequency is 1.83 eV along b, 1.82 along c and 1.76 along a, with a root mean square of 1.81.", "The resistivity times λ is 30.1 × 10⁻¹⁶ Ω m² along a, 31.1 along b and 31.6 along c, with a harmonic mean of 30.9.", "The mean plasma frequency is 1.35 eV for the majority spin and 1.20 eV for the minority spin, which add in squares. In these sums the two spins have 0.38 and 0.09 states per eV and atom, with root-mean-square velocities of 1.51 and 2.75 × 10⁵ m/s. With one relaxation time, the current's spin polarisation is 11%, in favour of the majority spin.", "The remaining notes are on the crystal's structure and ground state.", "The ground state's moments on uranium are the spins alone, without the orbital moments that spin–orbit coupling brings. The real moments on uranium, and their order, may be quite different, and in many such metals they vanish."]}, "run_times": {"this_property": ["r²SCAN single point with band energies, 5 runs (16 atoms, 462 k-points, spin-polarised): from 70 s (bands at 78 k-points) to 2.0 min (bands at 462 k-points) on 16 vCPUs (AMD EPYC), summing to 8.3 min.", "BoltzTraP2, band interpolation and Boltzmann transport, 3 runs (16 atoms, 26 bands): from 7 s (78 irreducible k-points) to 9 s (462 irreducible k-points) on 4 vCPUs (AMD EPYC), summing to 23 s.", "Together these used 2.2 vCPU-hours."]}}